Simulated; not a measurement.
{"formula": "La3Co2Si2N3", "space_group": "I4/mmm", "property": "electric field gradients and quadrupole couplings", "method": {"name": "r²SCAN", "program": "dft", "known_error": "In our tests on 74 crystals, 83 quadrupole couplings of various elements lay typically 10% from the measured ones, and within 25% four times in five, though small ones can be far off."}, "notes": ["The gradients are for atoms at rest. Vzz is the tensor's principal value of largest size. A coupling is the size of eQVzz/h, for the isotope's tabulated quadrupole moment Q (Stone, IAEA, INDC(NDS)-0833, 2021). A site's number counts its element's sites in the structure's order."], "structure": {"cell": {"a": 3.81, "c": 21.779}, "sites": [["La", "2a", 0, 0, 0], ["La", "4e", 0, 0, 0.3787], ["Co", "4d", 0, 0.5, 0.25], ["Si", "4e", 0, 0, 0.1959], ["N", "2b", 0, 0, 0.5], ["N", "4e", 0, 0, 0.1145]], "relaxed_in": "r²SCAN", "starting_structure": "a calculated one, made by putting other elements into a structure from the Materials Project or the Crystallography Open Database and relaxing it with the learned potential PET-OMat"}, "values": {"sites": {"La1": {"Vzz_1e21_V_per_m2": -5.91, "asymmetry": 0.0, "isotope": "139La", "quadrupole_coupling_size_MHz": 29.4, "highest_NQR_line_MHz": 6.3}, "La2": {"Vzz_1e21_V_per_m2": -2.93, "asymmetry": 0.0, "isotope": "139La", "quadrupole_coupling_size_MHz": 14.6, "highest_NQR_line_MHz": 3.12}, "Co": {"Vzz_1e21_V_per_m2": -1.01, "asymmetry": 0.0, "Vzz_axis": "along c", "isotope": "59Co", "quadrupole_coupling_size_MHz": 10.3, "highest_NQR_line_MHz": 2.2}, "Si": {"Vzz_1e21_V_per_m2": -0.99, "asymmetry": 0.0}, "N1": {"Vzz_1e21_V_per_m2": 0.1, "asymmetry": 0.0, "isotope": "14N", "quadrupole_coupling_size_MHz": 0.05, "highest_NQR_line_MHz": 0.038}, "N2": {"Vzz_1e21_V_per_m2": -0.48, "asymmetry": 0.0, "isotope": "14N", "quadrupole_coupling_size_MHz": 0.238, "highest_NQR_line_MHz": 0.178}}}, "ground_state": {"method": "r²SCAN", "program": "dft", "energy_above_hull_meV_per_atom": 0, "magnetic_order": "none"}, "notes_on_the_results": {"notes": ["By Löwdin's projections, Co's d orbitals hold 8.01 electrons, and dxy + dx²−y² − (dxz + dyz)/2 − dz² is −0.13, with z along the axis of Vzz. These counts move charge from anions to cations, so they compare only between sites with like neighbours, and to about 0.03 electron. A positive imbalance makes Vzz more positive, but uneven p orbitals, which aren't counted, often outweigh it.", "At La1, La2, Si, N1 and N2, a coarser mesh of k-points may change the gradient by up to a quarter, or by 0.04 × 10²¹ V/m² where it is small."]}, "run_times": {"this_property": ["r²SCAN single point with electric field gradients (10 atoms, 2,700 k-points): 18 s on 16 vCPUs (AMD EPYC).", "r²SCAN single point with electric field gradients (10 atoms, 1,152 k-points): 43 s on 4 vCPUs (AMD EPYC).", "r²SCAN single point (10 atoms, 675 k-points): 32 s on 4 vCPUs (AMD EPYC).", "Together these used 9.8 vCPU-minutes."]}}